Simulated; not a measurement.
{"formula": "AgCuAl2Te4", "space_group": "I-42m", "property": "point defect", "of": {"defect": "N on Te's site"}, "method": {"name": "HSE06 supercell at one k-point, with the atoms held where r²SCAN+rVV10 left them after a search in PBEsol, and corrected for its size", "program": "VASP 6.6.1, with our DFT code for the band gap and the permittivities, and pydefect 0.10.1 for the correction"}, "notes": ["Charges from +1 to −1 were calculated, in a supercell of 48 atoms whose images lie 11.4 Å apart. There, at one mean-value k-point, away from Γ, VASP relaxed ten defect structures with PBEsol, and then, with r²SCAN+rVV10, the best at each charge that the defect held. A relaxation stops, often at its first step in the second functional, once it is predicted to gain under 4 meV more in the first or 8 meV in the second, and that gain is counted. One that runs out of steps may have up to 50 meV left. The size correction (after Kumagai and Oba) uses a static permittivity of 9.5 to 10.0 by axis.", "Only the nearest neighbours are listed, so longer bonds may be left out.", "A shallow level's depth isn't the hybrid's own, since the model takes its mass and permittivity from the study in r²SCAN.", "The remaining notes are on the crystal's structure and ground state.", "r²SCAN+rVV10 puts Cu's and Ag's filled d levels too high, so such a compound's gap is typically 0.6 to 1.1 eV too narrow, and can close.", "With spin–orbit coupling a gap in r²SCAN+rVV10 is usually too narrow, so it needn't be nearer the real one than the gap without."], "caution": "Some of these results are doubtful; see the notes after them.", "values": {"host_band_gap_eV": 1.49, "stable_charges": [0, -1], "transition_levels": [{"charges": "0/-1", "above_valence_band_eV": 0.07, "below_conduction_band_eV": 1.42, "kind": "shallow acceptor"}]}, "structure": {"cell": {"a": 6.072, "c": 12.382}, "sites": [["Ag", "2a", 0, 0, 0], ["Cu", "2b", 0, 0, 0.5], ["Al", "4d", 0, 0.5, 0.25], ["Te", "8i", 0.2368, 0.2368, 0.3747]], "relaxed_in": "r²SCAN+rVV10", "starting_structure": "a calculated one from the Alexandria database"}, "ground_state": {"method": "r²SCAN+rVV10", "program": "our DFT code", "energy_above_hull_meV_per_atom": 22, "magnetic_order": "none"}, "notes_on_the_results": {"notes": ["VASP then ran HSE06 on two of the defect's structures and on the perfect cell, with the atoms held. Those are the states that were stable in r²SCAN or might become so, and the hybrid hasn't tested any other charge. The valence-band top is the perfect cell's highest level, moved by r²SCAN's step from its k-point to the true top, and the gap of 1.5 eV is HSE06's by our DFT code. These values leave out spin–orbit coupling, which narrows the ground state's gap by 0.17 eV.", "As the Fermi level rises through the gap, the defect's charge goes from 0 to −1. (0/−1) is shallow: no deeper state of its hole was found, and a hydrogen-like model with a calculated band mass of 0.5 free-electron masses binds it by roughly 0.069 eV. No positive state was found to be stable in the gap.", "Counting from the valence-band top, the study from r²SCAN+rVV10's energies, in the same gap, has (0/−1) shallow, about 0.069 eV from the valence-band top by a hydrogen-like model.", "At a charge of −1, it has 2 Al at 1.84 Å, 1 Cu at 1.97 Å and 1 Ag at 2.29 Å, where Te had 1 Cu at 2.56 Å, 2 Al at 2.65 Å and 1 Ag at 2.74 Å, and lies 0.4 Å off the site, and one Cu atom has moved 0.8 Å towards the defect's site.", "In HSE06 some of the charge is in a band at a charge of 0, so that state is left out.", "These further numbers aren't settled. A state at a charge of 0 isn't counted, since some of the charge is in a band. If it is counted, then by HSE06's own states, at 0 and −1, (0/−1) lies 0.02 eV above the valence-band top. The energy of so spread a hole depends on the cell. At its one k-point, the perfect crystal's highest filled level lies 0.26 eV below the valence-band top, and the hole gains up to 0.10 eV by exchange with itself."], "on_the_method": {"known_error": "Only two deep acceptors' levels were checked, which were 0.06 and 0.13 eV deeper than measured."}}, "run_times": {"this_property": ["Our DFT code, r²SCAN single point, 2 runs (8 atoms): 7 s (36 k-points) and 14 s (200 k-points) on 4 vCPUs (AMD EPYC).", "Our DFT code, r²SCAN single point with band energies, 2 runs (8 atoms, 36 k-points): 10 s (bands at 14 k-points) and 15 s (bands at 49 k-points) on 4 vCPUs (AMD EPYC).", "Our DFT code, HSE06 single point with band energies (8 atoms, 75 k-points, bands at 3 k-points): 83 s on 16 vCPUs (AMD EPYC).", "Our DFT code, r²SCAN single point with band energies (8 atoms, 75 k-points, bands at 4 k-points): 8 s on 4 vCPUs (AMD EPYC).", "Our DFT code, r²SCAN DFPT Γ-point phonons, permittivity and Born charges with their ground state (8 atoms, 5×5×5 k-mesh, 9×9×9 k-mesh for the density and further k-points of its own for the field's response): 2.0 min on 16 vCPUs (AMD EPYC).", "pydefect, finite-size charge corrections, 10 runs: 2 to 3 s each on 4 vCPUs (AMD EPYC), summing to 25 s.", "Its runs, timed or not, include those on the perfect crystal, and the semilocal search for the defect's structures."]}}